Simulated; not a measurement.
{"formula": "Mg2NbN3", "space_group": "C2/c", "property": "doping limits", "method": {"name": "r²SCAN supercells of the charged native defects, at one k-point, corrected for their size, and set against HSE06's band edges", "program": "VASP 6.6.1, with our DFT code for the band edges and the permittivity, and pydefect 0.10.1 for the correction", "known_error": "Where two crystals' limits differed by 0.75 eV or more, the one with the lower value had reached the higher measured carrier density in 26 of 26 p-type pairs, mostly against three oxides, and 36 of 47 n-type ones, and in wide gaps the limits can be too hopeful by 0.7 eV or more."}, "notes": ["The limits are from vacancies of Mg, Nb and N; interstitial Mg, Nb and N; the antisites N on Mg, N on Nb, Mg on N, Nb on N, Nb on Mg and Mg on Nb. Net charges are in brackets, with any spin. With its electrons paired, each is taken at its usual charges, or, if it has none, at growing charges of both signs, up to one that is too great for it, and beyond 4 only as far as its ions' full charges lead. Unpaired electrons are tried where one of those states has a level for them. A listed state needn't be the defect's stable one anywhere in the gap, and at a high charge may include carriers that the host traps beside it. The supercell has 72 atoms, and its images lie 9.5 Å apart. There, at one mean-value k-point, away from Γ, VASP relaxed 115 defect structures with PBEsol, and then, with r²SCAN, each defect's best at each charge that it held. A relaxation stops, often at its first step in the second functional, once it is predicted to gain under 4 meV more in the first or 8 meV in the second, and that gain is counted. One that runs out of steps may have up to 50 meV left. The size correction (after Kumagai and Oba) uses a static permittivity of 11 to 76 by axis.", "A limit is the Fermi level at which the first of these native defects costs nothing, and says nothing of whether a dopant dissolves or is shallow.", "The remaining notes are on the crystal's structure and ground state.", "The gap in r²SCAN is typically 20 to 30% too narrow, by our tests."], "structure": {"cell": {"a": 9.485, "b": 6.153, "c": 5.7, "beta": 117.83}, "sites": [["Mg", "8f", 0.1649, 0.0806, 0.0772], ["Nb", "4e", 0, 0.4106, 0.25], ["N", "4e", 0, 0.0995, 0.25], ["N", "8f", 0.1563, 0.4303, 0.0736]], "relaxed_in": "r²SCAN", "starting_structure": "a calculated one from the Materials Project"}, "values": {"host_band_gap_eV": 2.31, "p_type_limit_above_valence_band_eV": 0.77, "n_type_limit_below_conduction_band_eV": 0.01, "growth_for_these_limits": "the best for each doping"}, "ground_state": {"method": "r²SCAN", "program": "our DFT code", "energy_above_hull_meV_per_atom": 0, "magnetic_order": "none"}, "notes_on_the_results": {"notes": ["Aligned by the mean electrostatic potential, HSE06's valence-band top lies 0.48 eV below r²SCAN's, and its conduction-band bottom 0.25 eV above r²SCAN's, whose gap is 1.58 eV with the supercell's settings. The chemical potentials are bounded by the crystal's competing phases, calculated in our DFT code with r²SCAN at 0 K, and by N₂ at 1000 K and 1 bar, with free energies from CODATA and the NIST-JANAF tables. Any lower form of its own formula is ignored.", "p-type limit: 0.77 eV, counted from the valence-band top into the gap. With the Fermi level there, Nb on Mg (3+) costs nothing. This is in the growth that favours p-type doping most, with chemical potentials, counted from the elements at 0 K, of −0.85 eV for Mg, −2.66 eV for Nb and −1.03 eV for N, in equilibrium with N₂ gas at 1000 K and 1 bar and solid Mg₃N₂ from the Materials Project.", "In that growth, with the Fermi level at the valence-band top, the formation energies, in the order in which the donors would pin it, are −2.32 eV for Nb on Mg (3+), −0.85 eV for Nb on Mg (2+, spin 1/2), −0.74 eV for the N vacancy (3+), −0.38 eV for the N vacancy (2+, spin 1/2), −0.19 eV for interstitial Mg (2+), 0.14 eV for Mg on N (4+, spin 1/2), 0.19 eV for Mg on N (5+), 0.60 eV for Mg on N (3+), 1.46 eV for interstitial Nb (5+), 2.71 eV for Nb on N (7+, spin 1/2), 3.30 eV for Nb on N (8+), 2.69 eV for Nb on N (6+), 0.54 eV for the N vacancy (+), 2.33 eV for interstitial Nb (4+, spin 1/2), 3.22 eV for Nb on N (5+, spin 1/2), 3.97 eV for Nb on N (4+, spin 1), 3.00 eV for interstitial N (3+), 2.61 eV for interstitial N (2+, spin 1/2), 4.75 eV for N on Mg (3+), 4.88 eV for Nb on N (3+, spin 1/2), 5.38 eV for N on Mg (2+, spin 1/2), 3.08 eV for interstitial N (+), 6.22 eV for Nb on N (2+), 7.81 eV for N on Nb (2+, spin 1), 5.80 eV for N on Mg (+), 7.50 eV for N on Nb (+, spin 1/2) and 7.91 eV for Nb on N (+, spin 1/2). Where a defect costs more at a greater charge, by these energies it never takes that charge with the Fermi level in the gap. Nb on Mg (3+) has 5 N at 2.00 to 2.15 Å, where Mg had 5 N at 2.10 to 2.23 Å.", "n-type limit: 0.01 eV, counted from the conduction-band bottom into the gap. With the Fermi level there, Mg on Nb (3−) costs nothing. By HSE06's edges that is too near the edge to tell whether n-type doping is hindered. This is in the growth that favours n-type doping most, with chemical potentials, counted from the elements at 0 K, of −0.20 eV for Mg, −1.04 eV for Nb and −2.00 eV for N, in equilibrium with solid Mg₃N₂ from the Materials Project and solid MgNb₂N₃ from our own calculations. The limit depends on how stable solid MgNb₂N₃ really is, for which only a predicted structure was used.", "In that growth, with the Fermi level at the conduction-band bottom, the formation energies, in the order in which the acceptors would pin it, are −0.04 eV for Mg on Nb (3−), 1.29 eV for Mg on Nb (2−, spin 1/2), 4.94 eV for the Nb vacancy (5−), 2.37 eV for the Mg vacancy (2−), 4.97 eV for the Nb vacancy (4−, spin 1/2), 4.73 eV for interstitial N (3−), 7.07 eV for N on Mg (3−), 4.94 eV for interstitial N (2−, spin 1/2), 7.70 eV for N on Nb (3−, spin 1/2), 7.16 eV for N on Mg (2−, spin 1/2), 7.83 eV for N on Nb (2−), 4.00 eV for interstitial N (−), 8.12 eV for N on Mg (−) and 9.31 eV for N on Nb (−, spin 1/2). Where a defect costs more at a greater charge, by these energies it never takes that charge with the Fermi level in the gap. Mg on Nb (3−) has 5 N at 2.02 to 2.25 Å, where Nb had 5 N at 1.91 to 2.15 Å.", "N on Mg (4+), N on Nb (4+) and N on Nb (3+) are left out, since each doesn't hold that charge here, and takes electrons from the valence band or from distant atoms. Mg on N (+), the N vacancy (3−), the N vacancy (−), the N vacancy (2−), N on Mg (5−), N on Mg (4−), N on Nb (4−), Mg on N (−), Nb on N (2−) and Nb on N (−) are left out, since each doesn't hold that charge here, and gives electrons to the conduction band or to distant atoms. Whether a defect holds a charge was tested only in PBEsol or r²SCAN, so a state that is left out might be held with the Fermi level between r²SCAN's band edge and HSE06's. The n-type limit lies beyond r²SCAN's own band edge, so such a state could pin the Fermi level sooner. A hole or an electron in a wide orbital that is made of a band's own states is taken to move with that band's edge from r²SCAN to HSE06. The formation energies above include that change, which is 0.48 eV for N on Nb (2+, spin 1)."]}, "run_times": {"this_property": ["Our DFT code, r²SCAN single point (12 atoms, 60 k-points): 6 s on 4 vCPUs (Intel Xeon 6975P-C).", "Our DFT code, HSE06 single point with band energies (12 atoms, 60 k-points, bands at 5 k-points): 46 s on 16 vCPUs (AMD EPYC).", "Our DFT code, r²SCAN single point with band energies (12 atoms, 5×5×5 k-mesh, bands at 4 k-points): 9 s on 4 vCPUs (AMD EPYC).", "Our DFT code, r²SCAN DFPT Γ-point phonons, permittivity and Born charges with their ground state (12 atoms, 105 k-points, further k-points of its own for the field's response): 44 s on 16 vCPUs (Intel Xeon).", "pydefect, finite-size charge corrections, 160 runs: 2 to 5 s each on 4 vCPUs (AMD EPYC), summing to 7.8 min.", "Its runs, timed or not, include those on the perfect crystal, and any on an element, but not those behind its hull of competing phases."]}}